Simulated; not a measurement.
{"formula": "Ho(SO4)(OH)", "space_group": "P2_1/c", "property": "electric field gradients and quadrupole couplings", "method": {"name": "r²SCAN", "program": "our DFT code", "known_error": "In our tests on 74 crystals, 83 quadrupole couplings of various elements lay typically 10% from the measured ones, and within 25% four times in five, though small ones can be far off."}, "notes": ["The gradients are for atoms at rest. Vzz is the tensor's principal value of largest size. A coupling is the size of eQVzz/h, for the isotope's tabulated quadrupole moment Q (Stone, IAEA, INDC(NDS)-0833, 2021). A site's number counts its element's sites in the structure's order.", "Our tests had no ²H. Where water or a CH₃, NH₃ or NH₄ group turns, a measured coupling is an average, and can be far smaller.", "Any hyperfine field from the 4f moments of Ho is left out.", "The remaining notes are on the crystal's structure and ground state.", "Ho is calculated as trivalent, with its 4f electrons held in the core, so their moment and levels are left out. Its PAW file is pslibrary's, regenerated with an added f projector that was set by agreement with VASP.", "The gap in r²SCAN is usually too narrow, but the 4f levels that are left out, above all Pr's and Tb's, can really lie inside a wide gap, and make the real one narrower still."], "caution": "Some of these results are doubtful; see the notes after them.", "values": {"sites": {"Ho1": {"Vzz_1e21_V_per_m2": null}, "Ho2": {"Vzz_1e21_V_per_m2": null}, "H1": {"Vzz_1e21_V_per_m2": 4.24, "asymmetry": 0.0, "isotope": "2H", "quadrupole_coupling_size_MHz": 0.293, "highest_NQR_line_MHz": 0.22}, "H2": {"Vzz_1e21_V_per_m2": 4.08, "asymmetry": 0.02, "isotope": "2H", "quadrupole_coupling_size_MHz": 0.282, "highest_NQR_line_MHz": 0.213}, "S1": {"Vzz_1e21_V_per_m2": 0.81, "asymmetry": 0.74, "isotope": "33S", "quadrupole_coupling_size_MHz": 1.37, "highest_NQR_line_MHz": 0.742}, "S2": {"Vzz_1e21_V_per_m2": -0.74, "asymmetry": 0.42, "isotope": "33S", "quadrupole_coupling_size_MHz": 1.25, "highest_NQR_line_MHz": 0.642}, "O1": {"Vzz_1e21_V_per_m2": 11.4, "asymmetry": 0.06, "Vzz_axis": "towards a neighbouring H", "isotope": "17O", "quadrupole_coupling_size_MHz": 7.08, "highest_NQR_line_MHz": 2.12}, "O2": {"Vzz_1e21_V_per_m2": 14.2, "asymmetry": 0.05, "Vzz_axis": "towards a neighbouring S", "isotope": "17O", "quadrupole_coupling_size_MHz": 8.79, "highest_NQR_line_MHz": 2.64}, "O3": {"Vzz_1e21_V_per_m2": 14.0, "asymmetry": 0.26, "Vzz_axis": "towards a neighbouring S", "isotope": "17O", "quadrupole_coupling_size_MHz": 8.69, "highest_NQR_line_MHz": 2.57}, "O4": {"Vzz_1e21_V_per_m2": 14.1, "asymmetry": 0.13, "Vzz_axis": "along c (towards a neighbouring S)", "isotope": "17O", "quadrupole_coupling_size_MHz": 8.71, "highest_NQR_line_MHz": 2.6}, "O5": {"Vzz_1e21_V_per_m2": 14.2, "asymmetry": 0.26, "Vzz_axis": "towards a neighbouring S", "isotope": "17O", "quadrupole_coupling_size_MHz": 8.79, "highest_NQR_line_MHz": 2.6}, "O6": {"Vzz_1e21_V_per_m2": 14.0, "asymmetry": 0.09, "Vzz_axis": "towards a neighbouring S", "isotope": "17O", "quadrupole_coupling_size_MHz": 8.64, "highest_NQR_line_MHz": 2.59}, "O7": {"Vzz_1e21_V_per_m2": 13.9, "asymmetry": 0.05, "Vzz_axis": "towards a neighbouring S", "isotope": "17O", "quadrupole_coupling_size_MHz": 8.61, "highest_NQR_line_MHz": 2.58}, "O8": {"Vzz_1e21_V_per_m2": 14.0, "asymmetry": 0.09, "Vzz_axis": "towards a neighbouring S", "isotope": "17O", "quadrupole_coupling_size_MHz": 8.64, "highest_NQR_line_MHz": 2.59}, "O9": {"Vzz_1e21_V_per_m2": 11.1, "asymmetry": 0.2, "Vzz_axis": "towards a neighbouring H", "isotope": "17O", "quadrupole_coupling_size_MHz": 6.85, "highest_NQR_line_MHz": 2.04}, "O10": {"Vzz_1e21_V_per_m2": 13.9, "asymmetry": 0.15, "Vzz_axis": "towards a neighbouring S", "isotope": "17O", "quadrupole_coupling_size_MHz": 8.61, "highest_NQR_line_MHz": 2.57}}}, "structure": {"cell": {"a": 7.923, "b": 10.897, "c": 10.915, "beta": 132.4}, "sites": [["Ho", "4e", 0.2123, 0.4378, 0.3723], ["Ho", "4e", 0.2777, 0.5745, 0.0899], ["H", "4e", 0.0441, 0.1193, 0.38], ["H", "4e", 0.4487, 0.5869, 0.6423], ["S", "4e", 0.1341, 0.17, 0.1351], ["S", "4e", 0.4104, 0.6916, 0.8667], ["O", "4e", 0.0302, 0.5446, 0.1301], ["O", "4e", 0.0491, 0.5941, 0.4018], ["O", "4e", 0.0982, 0.2003, 0.6583], ["O", "4e", 0.124, 0.1708, 0.9956], ["O", "4e", 0.2314, 0.6276, 0.8518], ["O", "4e", 0.3176, 0.74, 0.7051], ["O", "4e", 0.3561, 0.1237, 0.2842], ["O", "4e", 0.4053, 0.1049, 0.5727], ["O", "4e", 0.4855, 0.0117, 0.8573], ["O", "4e", 0.4971, 0.7057, 0.4831]], "relaxed_in": "r²SCAN", "starting_structure": "a measured one from the Crystallography Open Database"}, "ground_state": {"method": "r²SCAN", "program": "our DFT code", "energy_above_hull_meV_per_atom": 0, "magnetic_order_without_4f_moments": "none"}, "notes_on_the_results": {"notes": ["In 10²¹ V/m², Vzz comes out as +19.3 (asymmetry 0.83) at Ho1 and +16.4 (asymmetry 0.07) at Ho2. That isn't given as a value, since the 4f electrons are frozen as a round shell, which leaves out their own gradient.", "By Löwdin's projections, O2's p orbital along the axis of Vzz holds 1.44 electrons, and the two across it 1.79 each on average; O4's p orbital along the axis of Vzz holds 1.45 electrons, and the two across it 1.78 each on average; O5's p orbital along the axis of Vzz holds 1.44 electrons, and the two across it 1.78 each on average. These counts move charge from anions to cations, so they compare only between sites with like neighbours, and to about 0.03 electron. In our tests such counts followed large changes of a gradient, but not always those of about 10%.", "Where the asymmetry is near 1, Vzz's sign and axis say little."]}, "run_times": {"this_property": ["Our DFT code, r²SCAN single point with electric field gradients (64 atoms, 60 k-points): 35 s on 16 vCPUs (AMD EPYC).", "Our DFT code, r²SCAN single point (64 atoms, 60 k-points): 52 s on 16 vCPUs (AMD EPYC).", "Together these used 23 vCPU-minutes."]}}